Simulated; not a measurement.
{"formula": "CaPdZn4", "space_group": "F-43m", "property": "orbital make-up of the electronic states", "method": {"name": "r²SCAN, with Löwdin's projections of the states", "program": "our DFT code", "known_error": "In our tests on 61 crystals, our DFT code and VASP agreed within 0.05 eV on a centre and 1 point on a share nine times in ten, but another choice of orbitals often changes a share by 10 to 60% of itself, and typically moves a centre by 0.1 eV, or by 0.3 for an early metal's d and 0.7 for a metal's p."}, "notes": ["Our DFT code projects the states on free atoms' orbitals, made orthogonal by Löwdin's method, and our own script averages over energy, so counts and shares are approximate.", "A shell's centre is the mean energy of the middle 80% of its filled states, over all its element's atoms, and its marks are the means around their 10% and 90% points. Its count includes its share of the bonds, so a formally empty shell has one too.", "In our tests against measurement (in arXiv:1505.05245 and arXiv:2007.11150), r²SCAN put the d states of Zn and Cd 1.6 to 3.2 eV too high.", "Energies are from the Fermi level, and states are counted down to −12 eV, or −17 for Zn 3d. A shell may have gaps between its marks, so its centre is a mean and needn't be a level. Weight in a distant band can pull a mark far out, and the centre too.", "Densities of states are of both spins, and are converged to about 5%, except beside narrow peaks and in dips. Those at the Fermi level are averaged over about 0.1 eV, so beside a steep edge they take in its tail.", "The empty d shell of Ca is projected on for the shares, and not for the counts.", "The d shell of Ca is wide enough to take in part of the neighbours' states, so its weight at the Fermi level can be too high."], "caution": "Some of these results are doubtful; see the notes after them.", "values": {"filled_shells": {"Pd 4d": {"electrons_per_atom": 9.6, "centre_eV": -3.12, "lower_mark_eV": -4.1, "upper_mark_eV": -2.3}, "Zn 3d": {"electrons_per_atom": 10.0, "centre_eV": -7.96, "lower_mark_eV": -8.6, "upper_mark_eV": -7.5}}, "states_at_the_fermi_level_per_eV_per_atom": 0.054, "mean_states_per_eV_per_atom_in_ranges_from_the_fermi_level": {"−1.5 to 0 eV": 0.28, "−0.3 to 0 eV": 0.045, "0 to 0.3 eV": 0.051, "0 to 1.5 eV": 0.3}, "shares_at_the_fermi_level_percent": {"Pd 4d": 11, "Ca 3d": 11, "Zn 3d": 1, "the rest": 77}, "states_at_the_fermi_level_per_eV_per_atom_of_its_element": {"Ca 3d": 0.035, "Pd 4d": 0.036, "Zn 3d": 0.001}}, "structure": {"cell": {"a": 7.243}, "sites": [["Ca", "4a", 0, 0, 0], ["Pd", "4c", 0.25, 0.25, 0.25], ["Zn", "16e", 0.6235, 0.6235, 0.6235]], "relaxed_in": "r²SCAN", "starting_structure": "a calculated one from the Alexandria database"}, "ground_state": {"method": "r²SCAN", "program": "our DFT code", "energy_above_hull_meV_per_atom": 25, "magnetic_order": "none"}, "notes_on_the_results": {"notes": ["Within 1.5 eV of the Fermi level the density of states, per eV and atom and averaged over about 0.1 eV, is highest (0.55) at +0.70 eV. It stays above half of that from +0.48 to +1.23 eV. Within 1.5 eV of the Fermi level it is lowest (0.041) at −0.15 eV.", "The rest of the states lies in shells that aren't named, such as most elements' outer s, or in no orbital, as between the atoms. At the Fermi level it is so large that the named shells are a poor description. Most metals' empty p shells aren't projected on, so their neighbours' counts and shares take in part of that weight."]}, "run_times": {"this_property": ["Our DFT code, r²SCAN single point with density of states, 2 runs (6 atoms, 9×9×9 k-mesh, 16×16×16 k-mesh for the density of states): 23 s each on 4 vCPUs (AMD EPYC).", "Of these, the runs added for the analysis of the shells (methods run: r²SCAN) used 92 vCPU-seconds.", "Of these, the runs added for the analysis of the Fermi level (methods run: r²SCAN) used 92 vCPU-seconds.", "A calculation may also rest on runs that weren't added for it."]}}